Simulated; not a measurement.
{"formula": "Zr3Ir4Ge2Si2", "space_group": "Immm", "property": "relaxed structure and formation energy", "method": {"name": "r²SCAN", "program": "our DFT code", "known_error": "On alloys and other crystals with few anions or none in our tests, it missed measured formation enthalpies by 0.05 eV per atom and volumes by 1.5% on average. Its competing phases and elements may have used any of our builds. Put on one zero, their energies agreed within 0.13 meV per atom in nine of ten, but about one magnetic run in fifty ended in another state."}, "notes": ["A learned potential took the relaxation's first steps, and DFT finished it. No distortion of lower symmetry was looked for, except any that an order of spins or orbitals brings, so the crystal may be unstable against one.", "The values with spin–orbit coupling rest on a further run, with no atom moved. All the others leave it out. In our tests on six compounds, our DFT code and VASP differed by 0.01 eV per atom on average in the coupling's effect on the formation energy.", "The hull is built from a list of measured and predicted phases of these elements, in the same method. Most of those were relaxed by a learned potential and then loosely by DFT, which in a few left the potential's cell as it was.", "In our tests the cohesive energies of 22 transition metals missed by 0.4 eV per atom on average, and a compound carries its elements' errors in proportion.", "The states at the Fermi level are averaged over about 0.1 eV.", "A label such as Zr1 counts that element's sites, in the structure's order.", "Our list of phases has no other structure of this formula, so none was compared."], "values": {"formation_energy_eV_per_atom": -0.979, "energy_above_hull_meV_per_atom": 20, "cohesive_energy_eV_per_atom": 6.68, "band_gap_eV": 0.0, "states_at_fermi_level_per_eV_per_atom": 0.54, "unenhanced_sommerfeld_coefficient_mJ_per_K2_per_mol_of_atoms": 1.27, "density_g_per_cm3": 11.61, "volume_Å3_per_atom": 16.18, "magnetic_order": "none", "formation_energy_with_spin_orbit_eV_per_atom": -0.968, "band_gap_with_spin_orbit_eV": 0.0, "states_at_fermi_level_with_spin_orbit_per_eV_per_atom": 0.53, "dimensions_of_bonding": 3, "is_polar": false, "nearest_neighbours_Å": {"Ir–Ge": 2.43, "Ir–Si": 2.46, "Zr–Ge": 2.86, "Zr–Si": 2.86}, "neighbours": {"Zr1": "4 Ge at 2.86 Å, 2 Si at 2.88 Å and 8 Ir at 3.35 Å", "Zr2": "2 Si at 2.86 Å, 4 Ge at 2.89 Å, 6 Ir (4 at 2.91 and 2 at 2.98 Å) and 1 Zr at 3.29 Å", "Ir": "1 Ge at 2.43 Å, 3 Si (2 at 2.46 and 1 at 2.48 Å), 3 Ir (1 at 2.80 and 2 at 2.83 Å) and 5 Zr (2 at 2.91, 1 at 2.98 and 2 at 3.35 Å)", "Ge": "2 Ir at 2.43 Å (147° apart), 1 Ge at 2.71 Å and 6 Zr (2 at 2.86 and 4 at 2.89 Å)", "Si": "6 Ir (4 at 2.46 and 2 at 2.48 Å) and 3 Zr (2 at 2.86 and 1 at 2.88 Å)"}, "shortest_distances_of_other_pairs_Å": {"Si–Si": 3.9, "Ge–Si": 3.97}, "lowest_mixture_of_other_formulas": [{"formula": "ZrIrSi", "space_group": "Pnma", "share_of_atoms": 0.455, "formation_energy_eV_per_atom": -1.2, "structure_is_from": "the Materials Project"}, {"formula": "Zr4Ir7Ge6", "space_group": "Im-3m", "share_of_atoms": 0.429, "formation_energy_eV_per_atom": -0.84, "structure_is_by_analogy": true}, {"formula": "Zr4Ir7Si6", "space_group": "Im-3m", "share_of_atoms": 0.086, "formation_energy_eV_per_atom": -1.078, "structure_is_from": "Alexandria"}, {"formula": "Ge", "share_of_atoms": 0.03}], "energy_above_that_mixture_meV_per_atom": 20}, "structure": {"cell": {"a": 3.901, "b": 6.902, "c": 13.217}, "sites": [["Zr", "2a", 0, 0, 0], ["Zr", "4j", 0.5, 0, 0.3757], ["Ir", "8l", 0, 0.2972, 0.3236], ["Ge", "4h", 0, 0.1963, 0.5], ["Si", "4i", 0, 0, 0.2176]], "relaxed_in": "r²SCAN", "before_relaxation": {"source": "a guess, made by putting other elements into another crystal's structure, and relaxing or resizing it with learned potentials", "space_group": "Immm", "cell": {"a": 3.905, "b": 6.883, "c": 13.206}, "sites": [["Zr", "2a", 0, 0, 0], ["Zr", "4j", 0.5, 0, 0.3728], ["Ir", "8l", 0, 0.2972, 0.3243], ["Ge", "4h", 0, 0.195, 0.5], ["Si", "4i", 0, 0, 0.2171]]}}, "notes_on_the_results": {"notes": ["The formation energy is relative to ω-Zr (lower in r²SCAN than its usual form), fcc Ir, diamond Ge and diamond Si.", "The relaxed crystal is itself among the listed phases, one built by analogy with a form of Zr₃Ni₄Ge₂Si₂.", "No lower state came from starting with parallel or opposed spins."]}, "run_times": {"relaxation_and_ground_state": ["The learned potential PET-MAD, first guess at the structure, which DFT may not use (11 atoms): 15 s on 4 vCPUs (AMD EPYC).", "Our DFT code, r²SCAN single point, 8 runs (11 atoms): from 12 s (192 k-points, light settings) to 32 s (540 k-points) on 4 vCPUs (AMD EPYC), summing to 2.8 min.", "Our DFT code, r²SCAN single point, 4 runs (22 atoms, spin-polarised, light settings): from 15 s (96 k-points) to 24 s (144 k-points) on 16 vCPUs (AMD EPYC), summing to 81 s.", "Our DFT code, r²SCAN relaxation (11 atoms, 240 k-points, 7 steps): 12 s on 16 vCPUs (AMD EPYC).", "Our DFT code, r²SCAN single point with band energies (11 atoms, 240 k-points, bands at 210 k-points): 12 s on 16 vCPUs (AMD EPYC).", "Our DFT code, r²SCAN single point with density of states (11 atoms, 135 k-points, 1,080-point k-mesh for the density of states): 11 s on 16 vCPUs (AMD EPYC).", "Our DFT code, r²SCAN+SOC single point with density of states (11 atoms, 135 k-points, 1,080-point k-mesh for the density of states): 36 s on 16 vCPUs (AMD EPYC).", "Together these used 53 vCPU-minutes."]}}